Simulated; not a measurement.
{"formula": "MgZnS2", "space_group": "P-4m2", "property": "band gap under pressure", "method": {"name": "r²SCAN, from cells of slightly less and more volume with the shape and atoms relaxed, at 0 K", "program": "dft", "known_error": "In our tests of r²SCAN on nine mostly stiff crystals without moments, the gap's dE/d ln V was on average 1.0 eV from the measured one and its dE/dP 7 meV per GPa, though a soft crystal's error per GPa can be many times that."}, "notes": ["The remaining notes are on the crystal's structure and ground state.", "The gap in r²SCAN is typically 20 to 30% too narrow, by our tests."], "values": {"gap_slope_with_pressure_meV_per_GPa": 65.0, "gap_slope_with_log_volume_eV": -4.44, "least_direct_gap_slope_with_log_volume_eV": -4.44, "hydrostatic_bulk_modulus_GPa": 68.4}, "structure": {"cell": {"a": 3.901, "c": 5.545}, "sites": [["Mg", "1a", 0, 0, 0], ["Zn", "1c", 0.5, 0.5, 0.5], ["S", "2g", 0, 0.5, 0.2626]], "relaxed_in": "r²SCAN", "starting_structure": "a calculated one from the Materials Project"}, "ground_state": {"method": "r²SCAN", "program": "dft", "energy_above_hull_meV_per_atom": 31, "band_gap_eV": 3.23, "magnetic_order": "none"}, "notes_on_the_results": {"notes": ["With 2% less and more volume (steps of 0.02 in ln V), and the shape and atoms relaxed, the pressure changes by +1.42 and −1.31 GPa, which is a bulk modulus of 68.4 GPa. Each 1% of volume changes a by 0.35% and c by 0.31%.", "The r²SCAN gap changes by +89 meV when squeezed and by −89 meV when stretched, so dE/d ln V is −4.44 eV and dE/dP is 65.0 meV per GPa.", "The gap stays direct, so the least direct gap has nearly the same slope."]}, "run_times": {"this_property": ["r²SCAN relaxation in a fixed cell, 5 runs (4 atoms, 490 k-points): from 8 s (1 step) to 13 s (2 steps) on 4 vCPUs (AMD EPYC), summing to 55 s.", "r²SCAN single point with band energies, 3 runs (4 atoms, bands at 45 k-points): from 6 s to 8 s (both of those: 96 k-points) on 4 vCPUs (AMD EPYC), summing to 22 s.", "Together these used 5.1 vCPU-minutes."]}}